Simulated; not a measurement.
{"step": "Mo(acac)3* → Mo(CH3C(O)CC(CH3)O)(acac)2* + H*", "covered_by": "CO*, 14 in the cell, or 8.0 a nm²", "abbreviations": {"acac": "acetylacetonate, C5H7O2"}, "face": "Mo(110)", "about": "Part of a network of reactions for the thermal atomic layer deposition of Mo on itself. The slab was cut from the crystal at rev-vdW-DF2's lattice (a = 3.149 Å), and is 6.7 Å thick, with its lowest 50% of atoms held. In rev-vdW-DF2's tests of this slab with Cl, CO and an adatom, a finer k-mesh than the energies' moved an energy of adsorption by up to 0.03 eV (1.5%), a wider cell (where the site was the same) by 0.02 eV (0.8%), and more held layers by 0.02 eV (0.9%), where the percentages are of those energies' mean size. ", "method": "Plane-wave PAW DFT in our DFT code. rev-vdW-DF2 made the structures and vibrations, from starts that learned potentials proposed, and r²SCAN+rVV10, optB88-vdW and RPBE are single points on those structures. optB88-vdW is close kin to rev-vdW-DF2, so their agreement shows little. RPBE has no dispersion, so it binds large fragments too weakly, to the slab and to each other. A star marks what is adsorbed. Energies are electronic, with no zero-point energy unless they say so. PET-MAD ran with D3 dispersion. The slab is Mo100, with its lowest 50 atoms held, in a cell of 1.75 nm² by 27.5 Å, with a dipole correction. Its k-mesh is 2×2 shifted for structures and 3×3 for energies, which are extrapolated from a Gaussian smearing of 0.2 eV. Each energy had a search for lower electronic states. rev-vdW-DF2's also tested for a magnet, and the other methods have spin only where it found one. In a bond or a structure the slab's atoms are marked (s) and the layer's (l), and z is from the slab's highest atom under the layer alone. Atoms count as bonded within 1.22 times the sum of their covalent radii plus 0.1 Å, and hollows of different stacking aren't told apart. Wavenumbers are with the slab held still, so by the reduced mass the stretch of a bond to one of its atoms is too low, by up to about half where that atom is much the lighter. The layer is held still too, so the stretch of a heavy atom's bond to one of its light atoms can be several times too low. The layer's copies are spectators, and whatever the equation names is added to them. Every structure has that same count, which stay whole on the slab but are arranged anew, and its energy is taken against the layer alone, as its own search arranged it, which needn't be the lowest way. What is added can squeeze the spectators into the rest of a small cell, which can cost more than on a wide face at this coverage. Only a metal atom that is added, bare or in a complex, may bond to spectators, and not if one of its ligands is their like. Any other bond to one counts as another species, and so as another step. Whether such a layer would form, or last at a process's temperature, isn't tested here. Each reactant and product is at its lowest found, in a cell of its own with the whole layer. But Mo(acac)3* was sought by landing the free molecule, so a lower form may lie behind a barrier. A path may pass through such a form, and the values still count from the given one.", "the_layer_alone_in_rev-vdW-DF2": {"copies_by_their_bonds": {"C to 2 Mo": 7, "C to 3 Mo": 5, "C to 3 Mo; O to 1 Mo": 1, "C to 3 Mo; O to 2 Mo": 1}}, "search": "The learned potential PET-MAD began 18 scans and 40 guesses with the bonds half made, tried tops in 112 further arrangements of the spectators, and refined the lowest. A further search put DFT's top on the clean face among the spectators. DFT tried only the lowest few paths, and a lower one may exist. Moves between sites, of the spectators too, are taken to be faster than the step.", "known_errors": ["Against 15 barriers of small molecules on Ru, Rh, Ir and NiAl, derived from measurements (three are those of functionals that match molecular beams, one of them RPBE), the mean absolute error was 0.41 eV (46% of the mean size) in rev-vdW-DF2, 0.50 (55%) in r²SCAN+rVV10, 0.35 (39%) in optB88-vdW and 0.16 (18%) in RPBE. On average rev-vdW-DF2 put the 7 from the gas 0.56 eV (77%) too low, the 5 splittings on the surface 0.29 eV (31%) too low and the 3 recombinations 0.28 eV (22%) too high. In rev-vdW-DF2, 29 differences between them of over 0.2 eV (0.87 on average) were 58% off, and 86% had the right sign. So rev-vdW-DF2 missed our pass mark (0.2 eV and 25%, with differences under 50% off and 85% right in sign). RPBE met it. Trends between faces are barely tested. No measured case had a halogen, a precursor or a large ligand, or was on Mo or a silicide.", "In all 26 whole reactions that were checked against tabulated enthalpies (of metal halides, carbonyls and RuO₄), all four methods put the way from the gaseous precursor to the film too far uphill, by a mean 1.6 to 1.9 eV a molecule (47% to 57% of the mean size). Their spread doesn't show this error, and how it's shared among the steps is unknown.", "That check is of clean faces. Among spectators only two values were checked, water's binding among O on Ru and CO's barrier to burning among O on Rh (with 0.44 of a layer, against the measured 0.5), and the mean absolute error was 0.18 eV (20% of the mean size) in rev-vdW-DF2, 0.33 (37%) in r²SCAN+rVV10, 0.18 (21%) in optB88-vdW and 0.27 (30%) in RPBE. These are too few for a pass.", "A lower arrangement may exist. A fragment that is no step's reactant has seldom had such a start.", "Of 161 random states and tops on covered faces, a search twice as long from another seed found one lower by over 0.1 eV for 29 (18%), by 1.12 eV at most, and only a higher one for 25. It found one for 1 of the 2 that had none.", "In 14 random cases with no spin in the narrower cells, VASP's r²SCAN+rVV10 gave the saddles' heights over their two ends within 0.008 eV of this program's on average (1.0% of their mean size), and 0.04 eV at worst."], "outcome": "The top is a saddle that was converged on DFT's forces, with a negative curvature along its mode. DFT relaxations from its two sides gave the structures before and after it. Those could stop at 0.05 eV/Å, so either may be a shelf and no true minimum.", "top_above_the_reactants_eV": {"covered": {"rev-vdW-DF2": 1.36, "r²SCAN+rVV10": 1.61, "optB88-vdW": 1.44, "RPBE": 1.75, "range": "0.39 eV, 25% of their mean size (0.25 eV without RPBE)"}, "clean": {"rev-vdW-DF2": 0.64, "r²SCAN+rVV10": 0.88, "optB88-vdW": 0.65, "RPBE": 0.63}}, "top_above_the_free_molecule_eV": {"covered": {"rev-vdW-DF2": -2.27, "r²SCAN+rVV10": -2.12, "optB88-vdW": -2.17, "RPBE": 4.07, "range": "6.34 eV, 239% of their mean size (0.15 eV without RPBE)", "signs": "differ, but only by RPBE's"}, "clean": {"rev-vdW-DF2": -6.19, "r²SCAN+rVV10": -6.41, "optB88-vdW": -5.86, "RPBE": -1.36}}, "rise_of_the_top_from_the_clean_face_eV": {"rev-vdW-DF2": 3.92, "r²SCAN+rVV10": 4.29, "optB88-vdW": 3.69, "RPBE": 5.43, "range": "1.74 eV, 40% of their mean size (0.60 eV without RPBE)", "signs": "agree"}, "rates": {"about": "By transition-state theory, at kT/h over the highest in free energy of the top and the two sides, with no tunnelling, diffusion or count of equivalent paths. Where two fragments meet, a constant is per site, and is to be multiplied by both coverages. The adsorbate's atoms vibrate harmonically on a rigid slab, with imaginary modes and those under 50 cm⁻¹ raised to that, which understates the entropy of what is loosely bound. They leave out the layer's own vibrations and the entropy of its arrangements. The products apart have no energy here, so no rise to them is counted.", "°C": [200, 300, 400], "forward": {"rev-vdW-DF2_zero_point_change_to_the_top_eV": -0.13, "rev-vdW-DF2_prefactor_over_the_top_at_300_°C_per_s": "1.5e+13", "log10_rate_constant_per_s": {"rev-vdW-DF2": [0.0, 2.3, 4.0], "r²SCAN+rVV10": [-2.7, 0.1, 2.1], "optB88-vdW": [-0.9, 1.7, 3.4], "RPBE": [-4.2, -1.1, 1.1], "range": [4.2, 3.4, 2.9], "range_without_RPBE": [2.7, 2.2, 1.9]}}, "from_the_gas": {"about": "Of an ideal gas that is trapped at every collision, and then either leaves or takes this step, on 15 sites a nm². It assumes a free way to where the path begins, which may be a ready hole in the layer, so the real chance may be orders of magnitude lower.", "collisions_per_site_and_s_at_10_Pa": [4100.0, 3700.0, 3400.0], "log10_chance_per_collision_if_the_way_in_is_free": {"rev-vdW-DF2": [0.0, 0.0, 0.0], "r²SCAN+rVV10": [0.0, 0.0, 0.0], "optB88-vdW": [0.0, 0.0, 0.0], "RPBE": [-54.2, -46.8, -41.6], "range": [54.2, 46.8, 41.6], "range_without_RPBE": [0.0, 0.0, 0.0]}}}, "in_rev-vdW-DF2": {"apart": {"Mo(acac)3*": "Mo to 4 Mo; C to 1 Mo (×2); H to 1 Mo (×2); C to 3 Mo; O to 1 Mo (×2); O to 2 Mo; C to 2 Mo; Mo to a spectator's C"}, "along_the_path": {"before": {"eV_against_the_top_on_the_structures_mesh": -1.06, "parting_C22–H23_Å": 1.15, "bonded": "Mo to 4 Mo; C to 1 Mo (×2); H to 1 Mo (×2); C to 3 Mo; O to 1 Mo (×3); O to 2 Mo; C to 2 Mo"}, "top": {"eV_against_the_top_on_the_structures_mesh": 0.0, "parting_C22–H23_Å": 1.48, "bonded": "Mo to 4 Mo; C to 1 Mo (×2); H to 1 Mo (×2); C to 3 Mo; O to 1 Mo (×3); O to 2 Mo; C to 2 Mo"}, "after": {"eV_against_the_top_on_the_structures_mesh": -1.44, "parting_C22–H23_Å": 2.63, "bonded": "Mo to 4 Mo; C to 1 Mo (×2); H to 1 Mo; C to 3 Mo; O to 1 Mo (×3); O to 2 Mo; C to 2 Mo; H to 2 Mo"}}, "at_the_top": {"bonds_to_the_slab_Å": {"Mo1–Mo(s)": [2.72, 2.75, 3.01, 3.35], "C2–Mo(s)": [2.56], "H3–Mo(s)": [2.05], "C6–Mo(s)": [2.44, 2.47, 2.69], "O7–Mo(s)": [2.05], "C8–Mo(s)": [2.44], "O15–Mo(s)": [2.15], "O21–Mo(s)": [2.11, 2.32], "C22–Mo(s)": [2.33, 2.46], "H23–Mo(s)": [1.77], "O29–Mo(s)": [2.15]}, "own_bonds_Å": {"C2–H3": 1.15, "C2–C6": 1.52, "Mo1–O7": 2.04, "C6–O7": 1.42, "C6–C8": 1.47, "C8–C10": 1.38, "C10–C11": 1.49, "Mo1–O15": 2.05, "C10–O15": 1.35, "C16–C20": 1.49, "C20–O21": 1.33, "C20–C22": 1.42, "C22–C24": 1.46, "C24–C25": 1.49, "Mo1–O29": 2.07, "C24–O29": 1.29, "C30–C34": 1.5, "Mo1–O35": 2.15, "C34–O35": 1.28, "C34–C36": 1.4, "C36–C38": 1.4, "C38–C39": 1.49, "Mo1–O43": 1.99, "C38–O43": 1.29}, "bader_charge_e": -1.2, "bader_charges_e": {"Mo1": 1.58, "C2": -0.05, "C6": 0.19, "O7": -1.05, "C8": -0.14, "C10": 0.55, "C11": 0.03, "O15": -1.15, "C16": 0.04, "C20": 0.62, "O21": -1.15, "C22": -0.32, "C24": 0.7, "C25": 0.02, "O29": -1.17, "C30": 0.02, "C34": 0.74, "O35": -1.12, "C36": -0.05, "C38": 0.7, "C39": 0.02, "O43": -1.1}, "work_function_eV": {"the_layer_alone": 6.29, "with_it": 4.46}, "wavenumbers_cm-1": "1008i 58 79 82 93 106 107 112 126 133 134 142 154 163 172 181 182 199 204 212 225 230 234 248 254 265 267 273 280 282 288 293 305 314 332 380 387 401 414 431 442 477 482 519 529 534 542 558 559 572 609 637 640 643 649 687 777 798 803 895 925 928 936 941 944 983 988 992 997 998 1001 1006 1010 1013 1018 1022 1045 1148 1168 1182 1219 1258 1275 1306 1315 1320 1336 1340 1347 1348 1351 1355 1356 1388 1401 1405 1408 1414 1419 1420 1422 1430 1432 1435 1505 1510 1517 1520 1692 2379 2908 2940 2949 2950 2962 2971 3002 3003 3018 3020 3032 3048 3050 3056 3059 3078 3079 3121 3135", "to_the_nearest_spectators_Å": ["H9–O(l) 2.08", "H23–C(l) 2.22", "H18–O(l) 2.42"], "structure_Å": "Mo1 0.00 0.00 2.18; C2 -2.48 3.52 2.42; H3 -3.33 3.85 1.73; H4 -2.22 4.43 2.98; H5 -2.98 2.79 3.07; C6 -1.25 2.86 1.81; O7 -1.38 1.45 1.84; C8 -0.01 3.40 2.39; H9 -0.13 4.31 2.96; C10 1.12 2.67 2.70; C11 2.01 2.97 3.85; H12 1.70 2.28 4.66; H13 3.06 2.75 3.62; H14 1.90 4.00 4.20; O15 1.39 1.50 2.09; C16 -0.26 -5.48 3.78; H17 0.30 -4.64 4.19; H18 0.36 -6.38 3.84; H19 -1.17 -5.65 4.38; C20 -0.66 -5.25 2.36; O21 -0.43 -6.29 1.56; C22 -1.25 -4.08 1.81; H23 -2.71 -4.04 1.55; C24 -1.27 -2.91 2.68; C25 -1.71 -2.82 4.10; H26 -0.86 -2.68 4.78; H27 -2.37 -1.95 4.20; H28 -2.27 -3.72 4.40; O29 -1.02 -1.80 2.08; C30 -1.27 1.11 6.33; H31 -2.31 0.77 6.21; H32 -0.92 0.89 7.35; H33 -1.27 2.20 6.17; C34 -0.41 0.45 5.28; O35 -0.79 0.65 4.07; C36 0.71 -0.32 5.63; H37 0.97 -0.41 6.69; C38 1.49 -0.99 4.69; C39 2.68 -1.79 5.09; H40 2.78 -1.83 6.18; H41 2.61 -2.80 4.67; H42 3.59 -1.35 4.65; O43 1.21 -0.97 3.42; Mo(s) -1.56 1.07 -0.17; Mo(s) -0.71 -1.45 -0.02; Mo(s) 1.19 1.14 -0.03; Mo(s) 2.06 -1.44 -0.03; Mo(s) -2.49 3.66 -0.13; Mo(s) 0.19 3.66 -0.03; Mo(s) -1.58 -6.65 -0.17; Mo(s) 1.11 -6.66 -0.13; Mo(s) -2.43 -4.05 -0.20; Mo(s) 0.22 -4.03 -0.16; O(l) 0.75 6.19 2.75; C(l) -3.59 -6.08 1.72; O(l) 2.42 -5.95 2.66"}}, "notes": ["In RPBE the reactant lies above the free molecule at this structure, so barriers and rates from that state mean little there."], "doubts": ["The barrier to getting through the layer from the gas has no estimate here, and may be what limits this step."], "run_times": ["a search for a fragment's layers with the learned potential PET-MAD (166 atoms): 9,360 s on 16 vCPUs (AMD EPYC).", "anneals by molecular dynamics, and relaxations with a learned potential, and not DFT (128 atoms): 140 s on one shared H100.", "relaxations with a learned potential, and not DFT (128 atoms): 3 s on one shared H100.", "rev-vdW-DF2 relaxation of a slab in our DFT code, 4 runs (128 atoms): 365 to 1,790 s each on 16 vCPUs (Intel Xeon).", "rev-vdW-DF2 single point on a slab in our DFT code, with a search for lower electronic states, 2 runs (128 atoms): 302 to 392 s each on 16 vCPUs (AMD EPYC, Intel Xeon).", "a search for a fragment's poses with the learned potential PET-MAD (143 atoms): 2,936 s on 16 vCPUs (AMD EPYC).", "a search for a step's saddles with the learned potential PET-MAD, 3 runs (143 to 171 atoms): 2,198 to 8,410 s each on 16 vCPUs (AMD EPYC, Intel Xeon).", "a search for a fragment's poses among spectators with the learned potential PET-MAD (171 atoms): 3,985 s on 16 vCPUs (AMD EPYC).", "rev-vdW-DF2 search for a saddle and its ends in our DFT code, with the learned potential PET-MAD choosing the steps, 3 runs (171 atoms): 4,834 to 18,546 s each on 16 vCPUs (Intel Xeon).", "a run of our DFT code that needed more memory, 4 runs (128 to 171 atoms): 332 to 3,419 s each on 16 vCPUs (Intel Xeon).", "rev-vdW-DF2 single point on a slab in our DFT code, with a search for lower electronic states, 2 runs (128 to 171 atoms): 607 to 843 s each on 32 vCPUs (Intel Xeon).", "r²SCAN+rVV10 single point on a slab in our DFT code, with a search for lower electronic states, 2 runs (128 to 171 atoms): 423 to 699 s each on 16 vCPUs (Intel Xeon).", "optB88-vdW single point on a slab in our DFT code, with a search for lower electronic states, 2 runs (128 to 171 atoms): 184 to 201 s each on 16 vCPUs (Intel Xeon).", "RPBE single point on a slab in our DFT code, with a search for lower electronic states, 2 runs (128 to 171 atoms): 137 to 180 s each on 16 vCPUs (Intel Xeon).", "rev-vdW-DF2 force constants of an adsorbate by finite differences in our DFT code, 5 runs (171 atoms): 3,446 to 11,800 s each on 16 vCPUs (Intel Xeon).", "rev-vdW-DF2 force constants of an adsorbate by finite differences in our DFT code, 3 runs (171 atoms): 1,566 to 2,747 s each on 32 vCPUs (AMD EPYC, Intel Xeon)."]}